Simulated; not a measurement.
{"formula": "MgRuGa", "space_group": "Pmmm", "property": "electric field gradients and quadrupole couplings", "method": {"name": "r²SCAN", "program": "dft", "known_error": "In our tests on 74 crystals, none a known magnet or with a U, 83 quadrupole couplings lay typically 10% from the measured ones, but small ones can be far off, and in four salts with nearly degenerate d orbitals Fe's Mössbauer splittings were mostly 1.6 to 3 times too large."}, "notes": ["The gradients are for atoms at rest. Vzz is the tensor's principal value of largest size. A coupling is the size of eQVzz/h, for the isotope's tabulated quadrupole moment Q (Stone, IAEA, INDC(NDS)-0833, 2021).", "The gradients are those of the magnetic state, whose order, uneven filling of the orbitals or slight distortion can give a site a gradient or an asymmetry that the structure's symmetry forbids. Where it makes a site's atoms differ, the largest is given. An NQR line leaves out the hyperfine field of that order, which would split it.", "The remaining notes are on the crystal's structure and ground state.", "r²SCAN can give a metal moments that are too large, or that the real one lacks, and can choose the wrong order."], "caution": "Some of these results are doubtful; see the notes after them.", "structure": {"cell": {"a": 2.893, "b": 4.083, "c": 4.625}, "sites": [["Mg", "1a", 0, 0, 0], ["Ru", "1d", 0.5, 0, 0.5], ["Ga", "1g", 0, 0.5, 0.5]], "relaxed_in": "r²SCAN", "starting_structure": "a calculated one from the Alexandria database"}, "values": {"sites": {"Mg": {"Vzz_1e21_V_per_m2": 3.36, "asymmetry": 0.96, "isotope": "25Mg", "quadrupole_coupling_size_MHz": 16.2, "highest_NQR_line_MHz": 4.31}, "Ru": {"Vzz_1e21_V_per_m2": 10.3, "asymmetry": 0.8, "isotope": "101Ru", "quadrupole_coupling_size_MHz": 115, "highest_NQR_line_MHz": 31.4}, "Ga": {"Vzz_1e21_V_per_m2": 15.5, "asymmetry": 0.87, "Vzz_axis": "along c", "isotope": "69Ga", "quadrupole_coupling_size_MHz": 64.3, "highest_NQR_line_MHz": 35.9}}}, "ground_state": {"method": "r²SCAN", "program": "dft", "energy_above_hull_meV_per_atom": 43, "magnetic_order": "antiferromagnetic", "kind_of_order_is_decided_in_this_method": false}, "notes_on_the_results": {"notes": ["By Löwdin's projections, Ga's p orbital along the axis of Vzz holds 0.70 electrons, and the two across it 0.84 each on average. These counts move charge from anions to cations, so they compare only between sites with like neighbours, and to about 0.03 electron. In our tests an imbalance of under 0.2 electron followed the gradient poorly.", "At Mg and Ru, a coarser mesh of k-points may change the gradient by up to a quarter, or by 0.04 × 10²¹ V/m² where it is small.", "Where the asymmetry is near 1, Vzz's sign and axis say little.", "The remaining notes are on the crystal's structure and ground state.", "Another structure of this formula, one from OQMD in space group Cmcm, lies 14 meV per atom below the crystal.", "The magnetic order is undecided, since the lowest states are too close to rank with confidence.", "The ground state leaves out spin–orbit coupling, which is strong on Ru, and can change or remove the moments, and with them the order and any gap."]}, "run_times": {"this_property": ["r²SCAN single point with electric field gradients, 2 runs (6 atoms, spin-polarised): 30 s (1,728 k-points) and 31 s (3,640 k-points) on 16 vCPUs (Intel Xeon).", "r²SCAN single point (6 atoms, 1,920 k-points, spin-polarised): 50 s on 16 vCPUs (Intel Xeon).", "Together these used 30 vCPU-minutes."]}}